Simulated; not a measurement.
{"formula": "BaMnCl5", "space_group": "Cc", "property": "band gap", "method": {"name": "HSE06, without phonons or spin–orbit coupling", "program": "dft", "known_error": "In our tests on 44 magnetic insulators of 3d metals, HSE06 missed the measured gap, mostly an edge of absorption, by 0.7 eV on average, and was usually too wide."}, "notes": ["Whether the gap is direct is judged in the zone of the magnetic cell, which is twice as large as the crystal's primitive cell and folds its bands.", "The remaining notes are on the crystal's structure and ground state.", "r²SCAN+U+rVV10 can choose the wrong magnetic order, or give one to a crystal that really has none."], "structure": {"cell": {"a": 10.875, "b": 6.453, "c": 11.077, "beta": 116.77}, "sites": [["Ba", "4a", 0, 0.0254, 0], ["Mn", "4a", -0.0003, 0.4972, 0.26], ["Cl", "4a", 0.1262, 0.1993, 0.2988], ["Cl", "4a", 0.1947, 0.3108, 0.8612], ["Cl", "4a", 0.307, 0.1901, 0.6344], ["Cl", "4a", 0.3757, 0.2993, 0.1996], ["Cl", "4a", 0.4961, 0.0305, 0.9902]], "relaxed_in": "r²SCAN+U+rVV10 (U = 1.7 eV on Mn)", "starting_structure": "a calculated one from the Alexandria database"}, "values": {"band_gap_eV": 2.41, "gap_type": "indirect", "least_direct_gap_eV": 2.45, "sizes_of_the_largest_moments_within_atomic_spheres_μB": {"Mn": 3.7}}, "ground_state": {"method": "r²SCAN+U+rVV10", "program": "dft", "energy_above_hull_meV_per_atom": 12, "band_gap_eV": 1.38, "magnetic_order": "antiferromagnetic"}, "run_times": {"this_property": ["HSE06 single point with band energies (28 atoms, 12 k-points, bands at 5 k-points, spin-polarised): 54 s on 32 vCPUs (AMD EPYC)."]}}